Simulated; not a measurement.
{"formula": "Sr3Mg2Zn", "space_group": "P4/mmm", "property": "relaxed structure and formation energy", "method": {"name": "r²SCAN", "program": "dft", "known_error": "On alloys and other crystals with few anions or none in our tests, it missed measured formation enthalpies by 0.05 eV per atom and volumes by 1.5% on average. Its competing phases and elements may have used any of our builds. Put on one zero, their energies agreed within 0.13 meV per atom in nine of ten, but about one magnetic run in fifty ended in another state."}, "notes": ["A learned potential took the relaxation's first steps, and DFT finished it. No distortion of lower symmetry was looked for, except any that an order of spins or orbitals brings, so the crystal may be unstable against one.", "The hull is built from a list of measured and predicted phases of these elements, in the same method. Most of those were relaxed by a learned potential and then loosely by DFT, which in a few left the potential's cell as it was.", "The states at the Fermi level are averaged over about 0.1 eV.", "A label such as Sr1 counts that element's sites, in the structure's order.", "The formation energy is relative to fcc Sr (ferromagnetic in r²SCAN, unlike the real metal; the moments lower that metal by about 8 meV per Sr atom), hcp Mg and hcp Zn.", "Our list of phases has no other structure of this formula, so none was compared."], "structure": {"cell": {"a": 4.002, "c": 12.805}, "sites": [["Sr", "1a", 0, 0, 0], ["Sr", "2g", 0, 0, 0.3531], ["Mg", "2h", 0.5, 0.5, 0.1741], ["Zn", "1d", 0.5, 0.5, 0.5]], "relaxed_in": "r²SCAN", "before_relaxation": {"source": "a calculated one from the Alexandria database", "space_group": "P4/mmm", "cell": {"a": 4.001, "c": 12.766}, "sites": [["Sr", "1a", 0, 0, 0], ["Sr", "2g", 0, 0, 0.3508], ["Mg", "2h", 0.5, 0.5, 0.173], ["Zn", "1d", 0.5, 0.5, 0.5]]}}, "values": {"formation_energy_eV_per_atom": -0.081, "energy_above_hull_meV_per_atom": 42, "cohesive_energy_eV_per_atom": 1.79, "band_gap_eV": 0.0, "states_at_fermi_level_per_eV_per_atom": 0.79, "unenhanced_sommerfeld_coefficient_mJ_per_K2_per_mol_of_atoms": 1.86, "density_g_per_cm3": 3.05, "volume_Å3_per_atom": 34.18, "magnetic_order": "none", "dimensions_of_bonding": 3, "is_polar": false, "nearest_neighbours_Å": {"Sr–Zn": 3.4, "Sr–Mg": 3.6}, "neighbours": {"Sr1": "8 Mg at 3.60 Å and 4 Sr at 4.00 Å", "Sr2": "4 Zn at 3.40 Å, 4 Mg at 3.64 Å and 5 Sr (1 at 3.76 and 4 at 4.00 Å)", "Mg": "8 Sr (4 at 3.60 and 4 at 3.64 Å)", "Zn": "8 Sr at 3.40 Å [cube]"}, "lowest_mixture_of_other_formulas": [{"formula": "SrMg2", "space_group": "P6_3/mmc", "share_of_atoms": 0.5, "formation_energy_eV_per_atom": -0.111, "structure_is_from": "the Materials Project"}, {"formula": "SrZn", "space_group": "Pnma", "share_of_atoms": 0.333, "formation_energy_eV_per_atom": -0.201, "structure_is_from": "the Materials Project"}, {"formula": "Sr", "share_of_atoms": 0.167}], "energy_above_that_mixture_meV_per_atom": 42}, "notes_on_the_results": {"notes": ["The relaxed crystal is itself among the listed phases, one from Alexandria.", "No moments survive from a start with parallel spins."]}, "run_times": {"relaxation_and_ground_state": ["The learned potential PET-MAD, first guess at the structure, which DFT may not use (6 atoms): 14 s on 4 vCPUs (Intel Xeon).", "r²SCAN single point, 4 runs (6 atoms): from 9 s (144 k-points, light settings) to 20 s (50 k-points, spin-polarised) on 4 vCPUs, summing to 53 s.", "r²SCAN relaxation (6 atoms, 243 k-points, 4 steps): 10 s on 4 vCPUs (AMD EPYC).", "r²SCAN relaxation (6 atoms, 432 k-points, 5 steps): 9 s on 16 vCPUs (AMD EPYC).", "r²SCAN single point with band energies (6 atoms, 200 k-points, bands at 130 k-points): 19 s on 4 vCPUs (AMD EPYC).", "Together these used 8.8 vCPU-minutes."]}}